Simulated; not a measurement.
{"formula": "Sr2NbVO6", "space_group": "C2/m", "property": "band gap", "method": {"name": "HSE06, without phonons or spin–orbit coupling", "program": "dft", "known_error": "In our tests on seven magnetic oxides of Ti or V, HSE06's gap was 0.9 to 2.2 eV wider than the measured one."}, "notes": ["HSE06 can hold up moments and open a false gap in a compound that is really a metal, as many with one d electron or a mixed valence are.", "The remaining notes are on the crystal's structure and ground state.", "The crystal's structure is within 0.1 Å of space group I4/m.", "r²SCAN+U can choose the wrong magnetic order, or give one to a crystal that really has none."], "structure": {"cell": {"a": 7.921, "b": 7.999, "c": 7.852, "beta": 90.01}, "sites": [["Sr", "8j", 0.2497, 0.2498, 0.2498], ["Nb", "2a", 0, 0, 0], ["Nb", "2d", 0, 0.5, 0.5], ["V", "2b", 0, 0.5, 0], ["V", "2c", 0, 0, 0.5], ["O", "4g", 0, 0.2454, 0], ["O", "4h", 0, 0.249, 0.5], ["O", "4i", 0.0314, 0, 0.7489], ["O", "4i", 0.2508, 0, 0.0313], ["O", "4i", 0.2546, 0, 0.4675], ["O", "4i", 0.4681, 0, 0.7508]], "relaxed_in": "r²SCAN+U (U = 1 eV on V)", "starting_structure": "a calculated one from the Alexandria database"}, "values": {"band_gap_eV": 2.0, "gap_type": null, "least_direct_gap_eV": null, "sizes_of_the_largest_moments_within_atomic_spheres_μB": {"V": 1.47}}, "ground_state": {"method": "r²SCAN+U", "program": "dft", "energy_above_hull_meV_per_atom": 0, "band_gap_eV": 0.87, "magnetic_order": "antiferromagnetic"}, "notes_on_the_results": {"notes": ["Whether the gap is direct is left open, since the calculated cell, of 40 atoms, is nearly 2 copies of a smaller one, whose bands it folds together.", "The remaining notes are on the crystal's structure and ground state.", "The crystal's relaxation began in space group P2_1/c with 20 atoms in the primitive cell, and didn't keep that symmetry."]}, "run_times": {"this_property": ["HSE06 single point (40 atoms, 16 k-points, spin-polarised): 2.2 min on 32 vCPUs (AMD EPYC)."]}}